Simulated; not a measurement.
{"formula": "La2AuGa", "space_group": "Amm2", "property": "magnetic ground state among collinear orders", "method": {"name": "r²SCAN", "program": "dft", "known_error": "On metals with no moment on V to Ni or in an f shell in our tests, it told rightly whether a magnet has a net moment or is an antiferromagnet in 4 of 7, gave moments to 7 of 18 that have no magnetic order, and made weak magnets' moments several times too large. Its competing phases and elements may have used any of our builds. Put on one zero, their energies agreed within 0.13 meV per atom in nine of ten, but about one magnetic run in fifty ended in another state."}, "notes": ["The values with spin–orbit coupling rest on a further run, with no atom moved and the spins started along c. All the others leave it out.", "The polarisation is averaged over about 0.1 eV."], "caution": "Some of these results are doubtful; see the notes after them.", "values": {"magnetic_order": "ferromagnetic", "kind_of_order_is_decided_in_this_method": false, "net_moment_μB_per_formula_unit": 0.12, "magnetisation_T": 0.013, "spin_polarisation_at_fermi_level_percent": 8, "with_spin_orbit": {"net_spin_moment_μB_per_formula_unit": 0.06}, "without_it_on_the_same_k_points": {"net_spin_moment_μB_per_formula_unit": 0.1}}, "structure": {"cell": {"a": 4.606, "b": 4.205, "c": 11.553}, "sites": [["La", "2a", 0, 0, 0], ["La", "2b", 0.5, 0, 0.2765], ["Au", "2a", 0, 0, 0.7164], ["Ga", "2b", 0.5, 0, 0.5619]], "relaxed_in": "r²SCAN", "starting_structure": "a calculated one from the Open Quantum Materials Database"}, "ground_state": {"method": "r²SCAN", "program": "dft", "energy_above_hull_meV_per_atom": 52}, "notes_on_the_results": {"notes": ["The magnetic order is undecided, since a rougher run with opposed spins, which are slight within the atomic spheres, ended near or below parallel spins and wasn't followed up. The values are for the lowest of the other states. The moment lies between the atoms. DFT often gives a metal weak moments that the real one lacks, so this one's may not be real.", "No state is clearly lower than this one, of those found from seven collinear starts. One rougher run, whose opposed spins are slight within the atomic spheres, ended level with parallel spins, and isn't counted among the other states."]}}